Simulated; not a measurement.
{"series": "SiFN(CH3)2*, on the clean faces of conductors", "what_changes": "the face", "about": "These values are gathered from the members' own records, and the series may have further members that aren't given here. A pair of members is compared in the methods that have both. The methods disagree on it if two put it in opposite orders, each by more than any stated margin, and it's otherwise too close to tell if one is within that margin. Signs are counted likewise. A percentage is null where the mean size is within the margin. Agreement between methods doesn't show that they're right.", "quantities": [{"quantity": "the energy of 2 CH4(g) + NH3(g) + SiH4(g) + HF(g) → SiFN(CH3)2* + 5 H2(g), in eV", "methods_and_checks": ["Plane-wave PAW DFT. rev-vdW-DF2 made the structures and vibrations, from starts that learned potentials proposed, and r²SCAN+rVV10, optB88-vdW and RPBE are single points on those structures. optB88-vdW is close kin to rev-vdW-DF2, so their agreement shows little, and RPBE has no dispersion, so it binds large fragments too weakly. A star marks what is adsorbed. Each fragment is alone in its cell on a clean face, where a film that grows is crowded and rough. Energies are electronic, with no zero-point energy unless they say so. Against 9 binding energies of H, O and small molecules on Ru, Rh and Ir, derived from measurements, the mean absolute error was 0.33 eV (29% of the mean size) in rev-vdW-DF2, 0.49 (43%) in r²SCAN+rVV10, 0.33 (29%) in optB88-vdW and 0.29 (25%) in RPBE. In rev-vdW-DF2, all of them were too strong. RPBE's error is mostly that of NH₃ and two alkanes, which it binds too weakly or not at all. In rev-vdW-DF2, 7 differences between them of over 0.2 eV (0.61 on average) were 25% off, and 100% had the right sign. So rev-vdW-DF2 missed our pass mark (0.2 eV and 25%, with differences under 50% off and 85% right in sign). Trends between faces are barely tested. No measured case had a halogen, a precursor or a large ligand, or was on Mo or a compound."], "members": [{"member": "C49-TiSi₂(021)", "rev-vdW-DF2": -0.72, "r²SCAN+rVV10": -0.63, "optB88-vdW": -0.73, "RPBE": 0.79}, {"member": "C54-TiSi₂(111)", "rev-vdW-DF2": -0.4, "r²SCAN+rVV10": -0.19, "optB88-vdW": -0.42, "RPBE": 1.06}, {"member": "C54-TiSi₂(131)", "rev-vdW-DF2": -1.63, "r²SCAN+rVV10": -1.6, "optB88-vdW": -1.66, "RPBE": 0.0}, {"member": "CoSi(100)", "rev-vdW-DF2": -1.12, "r²SCAN+rVV10": -1.19, "optB88-vdW": -1.08, "RPBE": 0.61}, {"member": "CoSi₂(110)", "note": "It moves an atom of the slab by 1.32 Å, so it doesn't simply lie on the face as that was cut.", "rev-vdW-DF2": -0.74, "r²SCAN+rVV10": -0.68, "optB88-vdW": -0.84, "RPBE": 1.07}, {"member": "CoSi₂(111)", "rev-vdW-DF2": -0.86, "r²SCAN+rVV10": -0.92, "optB88-vdW": -0.87, "RPBE": 0.68}, {"member": "CsCl-type RuSi(110)", "rev-vdW-DF2": -1.23, "r²SCAN+rVV10": -1.08, "optB88-vdW": -1.28, "RPBE": 0.39}, {"member": "HfSi(210)", "rev-vdW-DF2": -1.06, "r²SCAN+rVV10": -0.9, "optB88-vdW": -1.13, "RPBE": 0.55}, {"member": "IrSi(011)", "rev-vdW-DF2": -2.15, "r²SCAN+rVV10": -2.27, "optB88-vdW": -2.16, "RPBE": -0.49}, {"member": "MnP-type RhSi(011)", "rev-vdW-DF2": -1.71, "r²SCAN+rVV10": -1.68, "optB88-vdW": -1.74, "RPBE": -0.03}, {"member": "Mo₃Si(110)", "rev-vdW-DF2": -1.09, "r²SCAN+rVV10": -0.94, "optB88-vdW": -1.14, "RPBE": 0.52}, {"member": "Mo₅Si₃(110)", "rev-vdW-DF2": -0.89, "r²SCAN+rVV10": -0.74, "optB88-vdW": -0.98, "RPBE": 0.54}, {"member": "NbSi₂(10-12)", "rev-vdW-DF2": -0.99, "r²SCAN+rVV10": -0.84, "optB88-vdW": -0.94, "RPBE": 0.66}, {"member": "NiSi(010)", "rev-vdW-DF2": -1.58, "r²SCAN+rVV10": -1.67, "optB88-vdW": -1.59, "RPBE": 0.12}, {"member": "NiSi(111)", "note": "It moves an atom of the slab by 0.8 Å, so it doesn't simply lie on the face as that was cut.", "rev-vdW-DF2": -1.22, "r²SCAN+rVV10": -1.34, "optB88-vdW": -1.2, "RPBE": 0.48}, {"member": "NiSi₂(111)", "rev-vdW-DF2": -0.53, "r²SCAN+rVV10": -0.47, "optB88-vdW": -0.59, "RPBE": 1.05}, {"member": "PtSi(011)", "rev-vdW-DF2": -1.08, "r²SCAN+rVV10": -1.07, "optB88-vdW": -1.11, "RPBE": 0.66}, {"member": "TaSi₂(10-12)", "rev-vdW-DF2": -0.98, "r²SCAN+rVV10": -0.88, "optB88-vdW": -0.93, "RPBE": 0.68}, {"member": "Ti₅Si₃(0001)", "note": "It has no spin in r²SCAN+rVV10, which would make the slab a stronger magnet. Its energy includes rev-vdW-DF2's change with spin less the clean slab's, of -0.01 eV. It had the program's warning on its electronic state: unconfirmed state.", "rev-vdW-DF2": -1.87, "r²SCAN+rVV10": -1.73, "optB88-vdW": -1.93, "RPBE": -0.08}, {"member": "hexagonal MoSi₂(10-11)", "rev-vdW-DF2": -1.22, "r²SCAN+rVV10": -1.15, "optB88-vdW": -1.17, "RPBE": 0.51}, {"member": "tetragonal MoSi₂(110)", "rev-vdW-DF2": -1.09, "r²SCAN+rVV10": -0.98, "optB88-vdW": -1.12, "RPBE": 0.58}, {"member": "tetragonal MoSi₂(112)", "note": "It moves an atom of the slab by 1.57 Å, so it doesn't simply lie on the face as that was cut.", "rev-vdW-DF2": -0.81, "r²SCAN+rVV10": -0.74, "optB88-vdW": -0.88, "RPBE": 0.8}, {"member": "tetragonal WSi₂(112)", "rev-vdW-DF2": -0.76, "r²SCAN+rVV10": -0.7, "optB88-vdW": -0.78, "RPBE": 0.82}, {"member": "δ-Ni₂Si(100)", "rev-vdW-DF2": -1.49, "r²SCAN+rVV10": -1.56, "optB88-vdW": -1.48, "RPBE": 0.13}], "agreement": {"margin": 0.05, "all methods but RPBE": {"on_each_member's_sign": {"agree": 24, "disagree": 0}, "on_each_pair's_order": {"agree": 234, "disagree": 7, "too_close_to_tell": 35}}, "all methods": {"on_each_member's_sign": {"agree": 2, "disagree": 20, "too_close_to_tell": 2}, "on_each_pair's_order": {"agree": 217, "disagree": 17, "too_close_to_tell": 42}}, "r²SCAN+rVV10 against rev-vdW-DF2": {"on_each_member's_sign": {"agree": 24, "disagree": 0}, "on_each_pair's_order": {"agree": 243, "disagree": 2, "too_close_to_tell": 31}, "mean_difference": 0.0529, "mean_absolute_difference_as_percent_of_the_mean_size": 8.6, "mean_absolute_difference_in_changes_between_members_as_percent_of_their_mean_size": 23.0}, "optB88-vdW against rev-vdW-DF2": {"on_each_member's_sign": {"agree": 24, "disagree": 0}, "on_each_pair's_order": {"agree": 247, "disagree": 0, "too_close_to_tell": 29}, "mean_difference": -0.0221, "mean_absolute_difference_as_percent_of_the_mean_size": 3.6, "mean_absolute_difference_in_changes_between_members_as_percent_of_their_mean_size": 10.3}, "RPBE against rev-vdW-DF2": {"on_each_member's_sign": {"agree": 2, "disagree": 20, "too_close_to_tell": 2}, "on_each_pair's_order": {"agree": 231, "disagree": 5, "too_close_to_tell": 40}, "mean_difference": 1.64, "mean_absolute_difference_as_percent_of_the_mean_size": 144.5, "mean_absolute_difference_in_changes_between_members_as_percent_of_their_mean_size": 22.2}}}]}